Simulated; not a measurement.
{"formula": "BaY2Si3O10", "space_group": "P2_1/m", "property": "elastic stiffness", "method": {"name": "r²SCAN, from the stresses under strains of about 1% with the atoms relaxed, at 0 K", "program": "dft", "known_error": "In our tests of r²SCAN on semiconductors and insulators without moments, the bulk modulus was typically 6% from the measured one (167 crystals), and the shear modulus 4%, mostly too high (57)."}, "notes": ["The constants are the independent ones, in Voigt's notation, with x along a and y in the plane of a and b.", "The first three moduli are a polycrystal's, as Hill's means of Reuss's and Voigt's bounds, and they give the sound speeds and the Debye temperature. The hydrostatic bulk modulus is a single crystal's, in the limit of zero pressure. The minimum conductivity is Cahill's estimate of what vibrations alone would carry in the same solid fully disordered, at high temperature, and isn't the crystal's.", "An elastically stable crystal can still have unstable vibrations.", "The remaining notes are on the crystal's structure and ground state.", "The gap in r²SCAN is typically 20 to 30% too narrow, by our tests."], "caution": "Some of these results are doubtful; see the notes after them.", "values": {"bulk_modulus_GPa": 99.6, "shear_modulus_GPa": 41.5, "young_modulus_GPa": 109, "poisson_ratio": 0.32, "elastically_stable": true, "elastic_constants_GPa": {"C11": 157, "C12": 71.4, "C13": 72.3, "C22": 132, "C23": 57.5, "C33": 225, "C44": 28.6, "C55": 54.8, "C66": 52.1, "C15": -9.7, "C25": 11.6, "C35": -24.5, "C46": 20.9}, "density_g_per_cm3": 4.27, "hydrostatic_bulk_modulus_GPa": 97.4, "bulk_modulus_bounds_GPa": [97.4, 102], "shear_modulus_bounds_GPa": [35.1, 47.9], "universal_anisotropy_index": 1.9, "bulk_over_shear_modulus": 2.4, "young_moduli_along_x_y_z_GPa": [108, 89.5, 174], "linear_compressibilities_along_x_y_z_per_TPa": [3.17, 4.84, 2.25], "longitudinal_sound_speed_km_per_s": 6.02, "transverse_sound_speed_km_per_s": 3.12, "mean_sound_speed_km_per_s": 3.49, "debye_temperature_K": 435, "minimum_lattice_thermal_conductivity_W_per_m_K": 1.2}, "structure": {"cell": {"a": 5.414, "b": 12.2, "c": 6.867, "beta": 106.5}, "sites": [["Ba", "2e", 0.2381, 0.25, 0.4827], ["Y", "4f", 0.1581, 0.599, 0.1842], ["Si", "2e", 0.418, 0.25, 0.0119], ["Si", "4f", 0.3045, 0.5615, 0.7135], ["O", "2e", 0.1249, 0.25, 0.8656], ["O", "2e", 0.6281, 0.25, 0.8858], ["O", "4f", 0.1032, 0.5506, 0.8514], ["O", "4f", 0.1637, 0.6229, 0.5033], ["O", "4f", 0.4326, 0.0547, 0.6903], ["O", "4f", 0.4523, 0.1428, 0.1613]], "relaxed_in": "r²SCAN", "starting_structure": "a measured one from the Crystallography Open Database"}, "ground_state": {"method": "r²SCAN", "program": "dft", "energy_above_hull_meV_per_atom": 0, "magnetic_order": "none"}, "notes_on_the_results": {"notes": ["The crystal is so anisotropic that its polycrystal's shear modulus, and what follows from that, is only a rough guide."]}, "run_times": {"this_property": ["r²SCAN relaxation in a fixed cell for the elastic constants, 9 runs (32 atoms, 48 k-points): from 26 s (6 steps) to 48 s (7 steps) on 16 vCPUs (AMD EPYC), summing to 5.2 min."]}}